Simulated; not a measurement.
{"formula": "Na4Sc3CrSe8", "space_group": "R-3m", "property": "orbital make-up of the electronic states", "method": {"name": "r²SCAN, with Löwdin's projections of the states", "program": "our DFT code", "known_error": "In our tests on 61 crystals, our DFT code and VASP agreed within 0.05 eV on a centre and 1 point on a share nine times in ten, but another choice of orbitals often changes a share by 10 to 60% of itself, and typically moves a centre by 0.1 eV, or by 0.3 for an early metal's d and 0.7 for a metal's p."}, "notes": ["Our DFT code projects the states on free atoms' orbitals, made orthogonal by Löwdin's method, and our own script averages over energy, so counts and shares are approximate.", "A shell's centre is the mean energy of the middle 80% of its filled states, over all its element's atoms, and its marks are the means around their 10% and 90% points. Its count includes its share of the bonds, so a formally empty shell has one too.", "Energies are from the valence-band top, and states are counted down to −17 eV. A shell may have gaps between its marks, so its centre is a mean and needn't be a level. Weight in a distant band can pull a mark far out, and the centre too.", "The shares of the highest filled and the lowest empty state are means over any states that are degenerate with them. Those within 0.3 eV can differ, since a flatter band nearby can outweigh that state.", "The rest of the states lies in shells that aren't named, such as most elements' outer s, or in no orbital, as between the atoms. Most metals' empty p shells aren't projected on, so their neighbours' counts and shares take in part of that weight.", "The d shell of Sc is wide enough to take in part of the neighbours' states, so its weight in the filled states can be too high.", "These states are calculated without spin–orbit coupling, which would split Se 4p.", "The remaining notes are on the crystal's structure and ground state.", "r²SCAN can choose the wrong magnetic order, or give one to a crystal that really has none."], "caution": "The crystal's structure or ground state is in some doubt; see the notes after the results.", "structure": {"cell": {"a": 7.767, "c": 20.613}, "sites": [["Na", "3a", 0, 0, 0], ["Na", "9e", 0.5, 0, 0], ["Sc", "9d", 0.5, 0, 0.5], ["Cr", "3b", 0, 0, 0.5], ["Se", "6c", 0, 0, 0.2402], ["Se", "18h", 0.161, 0.839, 0.5715]], "relaxed_in": "r²SCAN", "starting_structure": "a calculated one from the Alexandria database"}, "values": {"filled_shells": {"Sc 3d": {"electrons_per_atom": 1.6, "centre_eV": null, "lower_mark_eV": null, "upper_mark_eV": -1.2}, "Cr 3d": {"electrons_per_atom": 4.6, "centre_eV": -2.06, "lower_mark_eV": -3.9, "upper_mark_eV": -0.9}, "Se 4p": {"electrons_per_atom": 4.9, "centre_eV": -2.2, "lower_mark_eV": -3.7, "upper_mark_eV": -0.9}}, "shares_within_0.3_eV_of_the_valence_band_top_percent": {"Se 4p": 94, "Sc 3d": 3, "Cr 3d": 2, "the rest": 1}, "shares_within_0.3_eV_of_the_conduction_band_bottom_percent": {"Cr 3d": 50, "Se 4p": 30, "Sc 3d": 11, "the rest": 10}, "shares_of_the_highest_filled_state_percent": {"Se 4p": 99, "the rest": 1}, "shares_of_the_lowest_empty_state_percent": {"Cr 3d": 57, "Se 4p": 23, "Sc 3d": 5, "the rest": 16}}, "ground_state": {"method": "r²SCAN", "program": "our DFT code", "energy_above_hull_meV_per_atom": 17, "magnetic_order": "antiferromagnetic"}, "notes_on_the_results": {"notes": ["Part of Sc 3d lies far down, among the s bands, which pull its lower mark down to −8.3 eV, and can pull its centre too, which comes out at −2.42 eV, so neither is given as a value.", "The remaining notes are on the crystal's structure and ground state.", "Without a U, the gap in r²SCAN of a compound with moments on an open d shell can be several times too narrow."]}, "run_times": {"this_property": ["Our DFT code, r²SCAN single point with density of states (32 atoms, 36 k-points, 245-point k-mesh for the density of states, spin-polarised): 1.8 min on 16 vCPUs (Intel Xeon)."]}}